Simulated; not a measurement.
{"formula": "Sn2S3", "space_group": "Pnma", "property": "point defect", "of": {"defect": "S vacancy", "site": ["S", "4c", 0.2844, 0.25, 0.7122]}, "method": {"name": "HSE06 supercell at one k-point, with the atoms relaxed from where r²SCAN+rVV10 left them after a search in PBEsol, and corrected for its size, with r²SCAN+rVV10's changes of energy in a larger supercell of 120 atoms", "program": "VASP 6.6.1, with our DFT code for the band gap and the permittivities, and pydefect 0.10.1 for the correction", "known_error": "Seven anion vacancies' levels were 0.5 eV from measured ones on average; those tests had no larger supercell and no relaxation in the hybrid."}, "notes": ["An element's sites are numbered in the order in which the structure lists them."], "caution": "Some of these results are doubtful; see the notes after them.", "values": {"host_band_gap_eV": 1.33, "stable_charges": null, "transition_levels": [{"charges": "+2/0", "above_valence_band_eV": null, "below_conduction_band_eV": null}]}, "structure": {"cell": {"a": 8.974, "b": 3.758, "c": 14.084}, "sites": [["Sn", "4c", 0.0213, 0.25, 0.1682], ["Sn", "4c", 0.163, 0.25, 0.5517], ["S", "4c", 0.0199, 0.25, 0.3935], ["S", "4c", 0.1633, 0.25, 0.996], ["S", "4c", 0.2844, 0.25, 0.7122]], "relaxed_in": "r²SCAN+rVV10", "starting_structure": "a measured one from the Crystallography Open Database"}, "ground_state": {"method": "r²SCAN+rVV10", "program": "our DFT code", "energy_above_hull_meV_per_atom": 0, "magnetic_order": "none"}, "notes_on_the_results": {"notes": ["Charges from +2 to −2 were calculated, in a supercell of 60 atoms whose images lie 9.7 Å apart. There, at one mean-value k-point, away from Γ, VASP relaxed 44 defect structures with PBEsol, and then, with r²SCAN+rVV10, the best at each charge that the defect held. A relaxation stops, often at its first step in the second functional, once it is predicted to gain under 4 meV more in the first or 8 meV in the second, and that gain is counted. One that runs out of steps may have up to 50 meV left. The size correction (after Kumagai and Oba) uses a static permittivity of 16 to 21 by axis. Each of three sites of S had its own search through the charges. The numbers here are for the site S3, on which the defect costs least in r²SCAN+rVV10, to within 0.1 eV, in mid-gap.", "VASP then relaxed the perfect cell and two of the defect's structures in HSE06, on the same lattice but without dispersion forces. The perfect cell's atoms moved by up to 0.04 Å, which gained 0.09 eV, and the defect's structures were given the same moves beforehand. The valence-band top is the perfect cell's highest level, moved by r²SCAN's step from its k-point to the true top. The gap of 1.33 eV is HSE06's by our DFT code on r²SCAN's structure, plus the 0.09 eV by which relaxing widened it at the cell's k-point. These values leave out spin–orbit coupling, which hardly changes the ground state's gap.", "With r²SCAN+rVV10, VASP also relaxed the states that are stable or nearly so in a larger supercell, of 120 atoms whose images lie 14.4 Å apart, and corrected them likewise. That changed their energies by −0.05 eV at +2 and +0.18 eV at 0. HSE06 wasn't run in that cell, and its energies at those charges are given the same changes.", "As the Fermi level rises through the gap, the defect's charge seems to go from +2 to 0. (+2/0) isn't settled: at a charge of +1, its electron might trap itself in so polar a crystal, and no distortion that would trap it was calculated. Whatever that state's energy, the charges +2 and 0 cross 0.36 eV above the valence-band top and 0.97 eV below the conduction-band bottom. The charge of 0 may not be stable at all, since the state at a charge of +1 may lie lower.", "Counting from the valence-band top, the study from r²SCAN+rVV10's energies, in HSE06's gap of 1.24 eV on r²SCAN's structure, has (+2/0) unsettled at 0.32 eV.", "At a charge of 0, its 3 nearest Sn (at first 2.49 to 2.63 Å away) move by up to 0.3 Å outwards and 0.4 Å inwards, and 4 atoms have between them formed 2 S–Sn bonds of 2.86 to 2.91 Å. At a charge of +2, its 3 nearest Sn (at first 2.49 to 2.63 Å away) move about 0.35 Å outwards, and 4 atoms have between them formed 2 S–Sn bonds of 2.84 to 2.87 Å.", "The defect's own relaxation in HSE06 gained 0.01 eV at +2 and 0.01 eV at 0.", "The levels on the other sites are only for information, and are from r²SCAN+rVV10's energies in the first supercell, counted from HSE06's valence-band top. On S2 it costs 0.44 eV more in mid-gap, and has (+2/0) at 0.37 eV; (0/−2) at 0.92 eV. On S1 it costs 0.61 eV more in mid-gap, and has (+2/0) at 0.34 eV; (0/−2) at 0.91 eV. Another site is within 0.1 eV of the cheapest somewhere in the gap, and its acceptor level may differ from the reported site's by over 0.25 eV, so the real crystal may have both sites' levels.", "The study in r²SCAN has these doubts, which the hybrid hasn't tested. A separate search, for the crystal's doping limits, found this defect lower in the first supercell, with a formation energy at the valence-band top of 3.33 eV at a charge of −2, though perhaps on another site. So a stable charge or a level may be missing or wrong here.", "The remaining notes are on the crystal's structure and ground state.", "At its size, the gap in r²SCAN+rVV10 is typically 20 to 40% too narrow, by our tests, and can be under half the real one."]}, "run_times": {"this_property": ["Our DFT code, r²SCAN single point, 2 runs (20 atoms): 13 s (20 k-points) and 23 s (84 k-points) on 4 vCPUs (AMD EPYC).", "Our DFT code, r²SCAN single point with band energies, 3 runs (20 atoms, 48 k-points): from 8 s (bands at 18 k-points) to 13 s (bands at 75 k-points) on 16 vCPUs (AMD EPYC), summing to 31 s.", "Our DFT code, r²SCAN single point with band energies, 2 runs (20 atoms): 23 s (48 k-points, bands at 5 k-points) and 55 s (42 k-points, bands at 4 k-points) on 4 vCPUs (AMD EPYC).", "Our DFT code, HSE06 single point with band energies (20 atoms, 32 k-points, bands at 6 k-points): 1.7 min on 32 vCPUs (AMD EPYC).", "Our DFT code, r²SCAN DFPT Γ-point phonons, permittivity and Born charges with their ground state (20 atoms, 48 k-points, further k-points of its own for the field's response): 94 s on 16 vCPUs (AMD EPYC).", "pydefect, finite-size charge corrections, 46 runs: 2 to 4 s each on 4 vCPUs, summing to 1.7 min.", "Its runs, timed or not, include those on the perfect crystal, and the semilocal search for the defect's structures."]}}